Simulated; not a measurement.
{"formula": "AgCl", "space_group": "Fm-3m", "property": "relaxed structure and ground state", "method": {"name": "r²SCAN+D4", "program": "dft", "in_general": "The crystal is relaxed with density functional theory in a plane-wave PAW code, using r²SCAN+D4, with spin. That is r²SCAN, a meta-GGA functional, with the D4 correction for dispersion forces. DFT starts from a learned potential's guess (PET-MAD or PET-OMat) where that lies near the starting structure, and from the starting structure too where the guess goes far. A few collinear magnetic orders are tried wherever a moment survives, and the relaxation keeps the starting symmetry unless such an order lowers it. All this is at 0 K, for perfectly ordered crystals, without zero-point energy, spin–orbit coupling or a Hubbard U. D4 adds an attraction between pairs of atoms, whose strength goes by their elements, their numbers of neighbours and their estimated charges, and a term for triples. For many elements the pairs' strength can change abruptly with the number of neighbours, which put steps of up to 40 meV per atom in the energies of their measured crystals as we scaled the cells. Such steps turned up with Be, Na, Mg, K, Ca, Cr, Mn, Fe, Co, Ni, Rb, Sr, Tc, Ru, Pd, In, Sn, Cs, Ba, Eu, Re, Os, Tl and Pb, though seldom with some of them. Smaller ones, of up to about 7 meV per atom, also turned up with some of the other elements, most often Mo and W."}, "structure": {"cell": {"a": 5.515}, "sites": [["Ag", "4a", 0, 0, 0], ["Cl", "4b", 0.5, 0.5, 0.5]], "relaxed_in": "r²SCAN+D4", "starting_structure": "a measured one from the Crystallography Open Database", "before_relaxation": {"space_group": "Fm-3m", "cell": {"a": 5.546}, "sites": [["Ag", "4a", 0, 0, 0], ["Cl", "4b", 0.5, 0.5, 0.5]]}}, "values": {"volume_Å3_per_atom": 20.97, "density_g_per_cm3": 5.68, "formation_energy_eV_per_atom": -0.669, "band_gap_eV": 1.48, "least_direct_gap_eV": 3.62, "magnetic_order": "none"}, "measured": ["Measured at an unlisted temperature: a = 5.546 Å (Hull and Keen, Physical Review B, 1999; COD 9011666). The relaxed volume is 1.7% smaller."], "notes_on_the_results": {"notes": ["Relaxed AgCl: space group Fm-3m, 2 atoms in the primitive cell, 20.97 Å³ per atom, 5.68 g/cm³", "Neighbours: Ag has 6 Cl at 2.76 Å [AgCl₆ octahedron]. Cl has 6 Ag at 2.76 Å. The shortest Ag–Ag distance is 3.90 Å.", "Formation energy: −0.669 eV per atom, from fcc Ag (space group Fm-3m) and Cl₂ molecules.", "Magnetism: no moments survive from a start with parallel spins.", "Band gap (r²SCAN+D4): 1.48 eV, indirect, from L to Γ. The least direct gap is 3.62 eV, at a point near k = (0.11, 0.11, 0). Here k is in the reciprocal axes of the conventional cell."]}, "run_times": {"this_calculation": ["r²SCAN+D4 single point, 2 runs (2 atoms): 4 s (1,024 k-points) and 5 s (6×6×6 k-mesh, spin-polarised) on 4 vCPUs (Intel Xeon).", "r²SCAN+D4 relaxation (2 atoms, 6×6×6 k-mesh, 4 steps): 6 s on 4 vCPUs (Intel Xeon).", "r²SCAN+D4 single point with band energies, 6 runs (2 atoms, 6×6×6 k-mesh): from 1 s (bands at 19 k-points) to 6 s (bands at 15 k-points) on 4 vCPUs (Intel Xeon), summing to 17 s.", "Together these used 2.1 vCPU-minutes."]}}